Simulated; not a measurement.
{"material": "NbPt₂ on Si(110)", "family": "metallic compounds on silicon and germanium", "design": {"semiconductor": "Si", "face": "(110)", "contact": "NbPt2"}, "name": "NbPt₂ on Si(110)", "semiconductor": "Si", "semiconductor_face": "(110)", "contact": "NbPt2", "contact_structure": "relaxed from COD 1523673", "contact_space_group": "Immm", "spin": "none, so any magnetic order is left out", "terminating_element": null, "segregated_element": null, "method": "Periodic cells of alternating semiconductor and contact, each with two interfaces and its own orientation of the contact, which takes the strain. The learned potential PET-MAD chose each cell's endings and arrangement. Our DFT code then relaxed all but the semiconductor's middle in r²SCAN (PAW, 480 eV). A barrier joins r²SCAN's Fermi level to the bulk's HSE06 band edges through the electrostatic potential in that middle, with spin–orbit coupling in the valence edge. It and the interface energy are means of the cell's two interfaces. The interface energy is against the bulk semiconductor and the strained contact, whose strain energy is the learned potential's, at the chemical potentials given, which are in the middle of any range that is left free, and against the pure element for any added atoms. That with no reservoir has each cell at the potentials that favour it least, of those that the two crystals allow. A relaxation has settled once its forces are under 0.12 eV/Å and the next step promises under 0.03 eV, or once they are under 0.35 eV/Å and two steps have gained under 0.03 eV.", "check_against_measurements": {"summary": "This method failed its comparison with measurements on such contacts. Against published barriers of 12 compound contacts on Si and Ge, half of them sputtered nitrides and most with one reading, it was 0.30 eV off (root mean square). The difference between two contacts was 0.36 eV off, which is worse than the 0.26 eV of predicting none, and had the right sign in only 7 of 18 pairs that differ by 0.2 eV or more. Three of the nitrides, including the worst miss, had an amorphous layer at the interface, which the calculation lacks, but it fails without them too. SiGe and interface energies are unchecked. So these values are this method's, and aren't known to be a real contact's.", "properties": {}}, "notes": ["every interface is clean and at 0 K; the search lets the outer 3 to 4 Å of each crystal mix, which for a reactive metal can take up most or all of the contact, as that may be only 11 Å thick", "the search is short and can miss the lowest arrangement, and the barriers have no image lowering or band bending", "the k-mesh is shifted to leave out the zone's centre, so states at a band's very edge aren't sampled; a negative barrier means that the Fermi level lies in the band, and its size is rough", "VASP supplied the band edges' small steps from the k-mesh to the true extrema, and the spin–orbit shift"], "caution": "Some of these results are doubtful; see the notes after them.", "electron_barrier_eV": 0.66, "hole_barrier_eV": 0.46, "hse06_band_gap_eV": 1.12, "interface_energy_J_per_m2": -0.37, "interface_energy_with_no_reservoir_J_per_m2": 0.7, "values_are": "means over the cells", "cells_without_a_result": 0, "barrier_standard_error_eV": 0.1, "barrier_standard_error_is": "from the 0.14 eV by which such a contact's cells usually scatter", "chemical_potentials_against_the_elements_eV": {"Si": 0.0, "Nb": -1.16, "Pt": -0.58}, "cells": [{"contact_face": "(001)", "contact_strains_percent": [-3.1, -3.1], "area_angstrom2": 41.8, "formula": "Nb12Pt34Si54", "electron_barrier_eV": 0.73, "hole_barrier_eV": 0.39, "interface_energy_J_per_m2": -0.42, "rough_electron_barriers_at_the_semiconductors_upper_and_lower_faces_from_the_field_in_its_middle_eV": [0.65, 0.81], "k_mesh": [4, 4, 1], "largest_force_eV_per_angstrom": 0.114, "relaxation_settled": true, "thickest_mixed_layer_angstrom": 3.3, "contact_atoms": 46, "contact_atoms_over_3.6_angstrom_from_the_semiconductors": 20, "structure_from_the_learned_potential": {"lattice_angstrom": [[3.846, 5.44, 0.0], [-3.846, 5.44, 0.0], [0.194, 2.131, 41.809]], "species": ["Nb", "Nb", "Nb", "Nb", "Pt", "Pt", "Pt", "Pt", "Si", "Si", "Si", "Pt", "Si", "Pt", "Pt", "Pt", "Si", "Pt", "Si", "Si", "Si", "Si", "Si", "Si", "Si", "Si", "Si", "Si", "Si", "Si", "Si", "Si", "Si", "Si", "Si", "Si", "Si", "Si", "Si", "Si", "Si", "Si", "Si", "Si", "Si", "Si", "Si", "Si", "Si", "Si", "Si", "Si", "Si", "Si", "Si", "Si", "Si", "Si", "Si", "Si", "Si", "Si", "Pt", "Si", "Pt", "Pt", "Pt", "Si", "Pt", "Si", "Si", "Si", "Pt", "Pt", "Pt", "Pt", "Nb", "Nb", "Nb", "Nb", "Pt", "Pt", "Pt", "Pt", "Pt", "Pt", "Pt", "Pt", "Nb", "Nb", "Nb", "Nb", "Pt", "Pt", "Pt", "Pt", "Pt", "Pt", "Pt", "Pt"], "cartesian_positions_angstrom": [[3.208, 5.295, -17.762], [-0.569, 2.625, -17.775], [-0.562, 7.957, -17.763], [-0.366, 5.287, -17.22], [-2.665, 6.682, -16.155], [-2.707, 3.888, -16.125], [2.129, 6.739, -15.632], [2.106, 3.857, -15.59], [-0.311, 3.384, -15.176], [-0.261, 7.164, -15.14], [-0.023, 10.767, -14.492], [-1.442, 5.258, -13.983], [2.118, 3.749, -13.122], [2.199, 6.136, -12.822], [-0.146, 2.992, -12.784], [-0.26, 7.392, -12.695], [0.193, 5.137, -11.951], [0.427, 10.02, -11.949], [-2.518, 6.818, -11.889], [1.729, 8.139, -11.444], [0.016, 10.773, -9.712], [0.009, 5.506, -9.602], [-1.974, 6.759, -9.561], [1.975, 6.806, -9.512], [0.003, 4.089, -7.712], [0.008, 9.498, -7.726], [1.918, 2.746, -7.704], [-1.904, 2.73, -7.628], [-1.927, 6.804, -5.784], [1.935, 6.792, -5.744], [-3.843, 5.427, -5.79], [0.003, 5.449, -5.778], [0.0, 9.519, -3.846], [0.0, 4.08, -3.846], [1.923, 2.72, -3.846], [-1.923, 2.72, -3.846], [-1.923, 6.8, -1.923], [1.923, 6.8, -1.923], [-3.846, 5.44, -1.923], [0.0, 5.44, -1.923], [0.0, 9.519, 0.0], [0.0, 4.08, 0.0], [-1.923, 8.159, 0.0], [-1.923, 2.72, 0.0], [-1.923, 6.8, 1.923], [1.923, 6.8, 1.923], [-3.846, 5.44, 1.923], [0.0, 5.44, 1.923], [0.0, 9.519, 3.846], [0.0, 4.08, 3.846], [-1.923, 8.159, 3.846], [-1.923, 2.72, 3.846], [-1.894, 6.793, 5.763], [1.885, 6.79, 5.798], [-3.85, 5.491, 5.738], [-0.007, 5.403, 5.772], [0.037, 3.936, 7.64], [-0.023, 9.62, 7.656], [-1.831, 8.077, 7.728], [1.85, 8.161, 7.734], [-3.638, 5.434, 9.673], [-0.11, 4.907, 9.738], [-1.574, 6.858, 9.706], [0.911, 7.537, 9.889], [-0.412, 2.31, 10.26], [1.909, 5.521, 10.91], [-2.095, 4.335, 11.136], [1.629, 3.204, 11.206], [-0.16, 7.692, 12.08], [-0.327, 10.093, 12.579], [-0.44, 2.084, 12.638], [-0.474, 5.388, 12.742], [-2.57, 6.074, 13.77], [1.496, 3.34, 13.723], [1.631, 6.087, 13.785], [-2.143, 3.362, 13.851], [-0.377, 7.415, 15.227], [-0.358, 4.732, 15.416], [-0.401, 10.127, 15.443], [-0.366, 2.015, 15.509], [1.577, 3.34, 16.773], [1.526, 6.078, 16.769], [-2.334, 3.352, 16.758], [-2.27, 6.072, 16.762], [-0.375, 4.693, 18.312], [-0.377, 7.428, 18.311], [-0.375, 10.164, 18.315], [-0.372, 1.989, 18.321], [-2.288, 6.061, 19.758], [1.558, 3.347, 19.758], [1.538, 6.07, 19.742], [-2.308, 3.342, 19.738], [-0.373, 4.69, 21.184], [-0.383, 7.425, 21.175], [-0.376, 10.161, 21.187], [-0.368, 1.986, 21.185], [-2.268, 6.092, 22.787], [1.58, 3.321, 22.784], [1.523, 6.072, 22.731], [-2.331, 3.34, 22.721]]}, "structure_relaxed_in_r2scan": {"lattice_angstrom": [[3.846, 5.44, 0.0], [-3.846, 5.44, 0.0], [0.2, 2.151, 41.811]], "species": ["Nb", "Nb", "Nb", "Nb", "Pt", "Pt", "Pt", "Pt", "Si", "Si", "Si", "Pt", "Si", "Pt", "Pt", "Pt", "Si", "Pt", "Si", "Si", "Si", "Si", "Si", "Si", "Si", "Si", "Si", "Si", "Si", "Si", "Si", "Si", "Si", "Si", "Si", "Si", "Si", "Si", "Si", "Si", "Si", "Si", "Si", "Si", "Si", "Si", "Si", "Si", "Si", "Si", "Si", "Si", "Si", "Si", "Si", "Si", "Si", "Si", "Si", "Si", "Si", "Si", "Pt", "Si", "Pt", "Pt", "Pt", "Si", "Pt", "Si", "Si", "Si", "Pt", "Pt", "Pt", "Pt", "Nb", "Nb", "Nb", "Nb", "Pt", "Pt", "Pt", "Pt", "Pt", "Pt", "Pt", "Pt", "Nb", "Nb", "Nb", "Nb", "Pt", "Pt", "Pt", "Pt", "Pt", "Pt", "Pt", "Pt"], "cartesian_positions_angstrom": [[3.186, 5.304, -17.721], [-0.575, 2.642, -17.755], [-0.548, 7.954, -17.737], [-0.428, 5.304, -17.29], [-2.709, 6.692, -16.12], [-2.77, 3.904, -16.064], [2.037, 6.734, -15.607], [1.995, 3.866, -15.556], [-0.412, 3.404, -15.21], [-0.334, 7.153, -15.156], [-0.076, 10.796, -14.514], [-1.448, 5.273, -13.954], [2.165, 3.767, -13.066], [2.234, 6.131, -12.804], [-0.102, 2.972, -12.818], [-0.218, 7.394, -12.703], [0.193, 5.112, -11.955], [0.455, 10.002, -11.869], [-2.467, 6.796, -11.874], [1.756, 8.116, -11.421], [0.023, 10.784, -9.654], [0.0, 5.492, -9.598], [-1.97, 6.764, -9.537], [1.973, 6.784, -9.492], [0.005, 4.078, -7.705], [0.019, 9.491, -7.696], [1.929, 2.75, -7.682], [-1.9, 2.715, -7.612], [-1.922, 6.804, -5.779], [1.935, 6.785, -5.734], [-3.835, 5.429, -5.782], [0.003, 5.442, -5.782], [0.0, 9.519, -3.846], [0.0, 4.08, -3.846], [1.923, 2.72, -3.846], [-1.923, 2.72, -3.846], [-1.923, 6.8, -1.923], [1.923, 6.8, -1.923], [-3.846, 5.44, -1.923], [0.0, 5.44, -1.923], [0.0, 9.519, 0.0], [0.0, 4.08, 0.0], [-1.923, 8.159, 0.0], [-1.923, 2.72, 0.0], [-1.923, 6.8, 1.923], [1.923, 6.8, 1.923], [-3.846, 5.44, 1.923], [0.0, 5.44, 1.923], [0.0, 9.519, 3.846], [0.0, 4.08, 3.846], [-1.923, 8.159, 3.846], [-1.923, 2.72, 3.846], [-1.878, 6.796, 5.767], [1.888, 6.76, 5.762], [-3.834, 5.492, 5.733], [-0.01, 5.38, 5.765], [0.035, 3.9, 7.618], [0.013, 9.618, 7.657], [-1.805, 8.088, 7.727], [1.84, 8.138, 7.666], [-3.495, 5.417, 9.662], [-0.073, 4.861, 9.703], [-1.542, 6.831, 9.709], [0.954, 7.309, 9.768], [-0.414, 2.309, 10.22], [2.037, 5.418, 10.734], [-1.888, 4.447, 11.327], [1.659, 3.17, 11.174], [0.016, 7.793, 11.948], [-0.369, 10.061, 12.499], [-0.517, 2.463, 12.603], [-0.556, 5.744, 12.947], [-2.844, 6.161, 13.615], [1.556, 3.345, 13.658], [1.835, 6.129, 13.584], [-2.232, 3.488, 13.956], [-0.381, 7.44, 15.255], [-0.318, 4.775, 15.409], [-0.426, 10.175, 15.514], [-0.394, 2.027, 15.515], [1.557, 3.354, 16.777], [1.519, 6.115, 16.829], [-2.314, 3.39, 16.78], [-2.268, 6.086, 16.781], [-0.372, 4.714, 18.343], [-0.385, 7.456, 18.337], [-0.376, 10.188, 18.336], [-0.368, 2.009, 18.349], [-2.281, 6.078, 19.79], [1.555, 3.381, 19.799], [1.532, 6.094, 19.782], [-2.31, 3.369, 19.77], [-0.377, 4.718, 21.228], [-0.384, 7.452, 21.209], [-0.378, 10.185, 21.23], [-0.369, 2.011, 21.219], [-2.292, 6.111, 22.81], [1.567, 3.351, 22.815], [1.525, 6.093, 22.771], [-2.328, 3.36, 22.748]]}}, {"contact_face": "(001)", "contact_strains_percent": [-3.1, -3.1], "area_angstrom2": 62.8, "formula": "Nb18Pt50Si76", "electron_barrier_eV": 0.59, "hole_barrier_eV": 0.53, "interface_energy_J_per_m2": -0.32, "rough_electron_barriers_at_the_semiconductors_upper_and_lower_faces_from_the_field_in_its_middle_eV": [0.5, 0.68], "k_mesh": [4, 4, 1], "largest_force_eV_per_angstrom": 0.031, "relaxation_settled": true, "thickest_mixed_layer_angstrom": 3.2, "contact_atoms": 68, "contact_atoms_over_3.6_angstrom_from_the_semiconductors": 30, "structure_from_the_learned_potential": {"lattice_angstrom": [[3.846, 5.44, 0.0], [-7.693, 5.44, 0.0], [0.575, -2.642, 40.122]], "species": ["Nb", "Nb", "Nb", "Nb", "Nb", "Nb", "Pt", "Pt", "Pt", "Pt", "Pt", "Pt", "Si", "Si", "Si", "Si", "Pt", "Pt", "Pt", "Pt", "Si", "Pt", "Pt", "Pt", "Si", "Si", "Pt", "Si", "Si", "Si", "Si", "Si", "Si", "Si", "Si", "Si", "Si", "Si", "Si", "Si", "Si", "Si", "Si", "Si", "Si", "Si", "Si", "Si", "Si", "Si", "Si", "Si", "Si", "Si", "Si", "Si", "Si", "Si", "Si", "Si", "Si", "Si", "Si", "Si", "Si", "Si", "Si", "Si", "Si", "Si", "Si", "Si", "Si", "Si", "Si", "Si", "Si", "Si", "Si", "Si", "Si", "Si", "Si", "Si", "Si", "Si", "Si", "Si", "Si", "Si", "Pt", "Pt", "Pt", "Pt", "Pt", "Pt", "Si", "Si", "Si", "Si", "Si", "Si", "Pt", "Pt", "Pt", "Pt", "Pt", "Pt", "Nb", "Nb", "Nb", "Nb", "Nb", "Nb", "Pt", "Pt", "Pt", "Pt", "Pt", "Pt", "Pt", "Pt", "Pt", "Pt", "Pt", "Pt", "Nb", "Nb", "Nb", "Nb", "Nb", "Nb", "Pt", "Pt", "Pt", "Pt", "Pt", "Pt", "Pt", "Pt", "Pt", "Pt", "Pt", "Pt"], "cartesian_positions_angstrom": [[-2.67, 2.68, -15.869], [-1.435, 7.281, -15.774], [-6.504, 5.408, -15.772], [2.408, 4.565, -15.735], [-3.97, 6.335, -15.551], [-0.128, 3.555, -15.571], [-2.028, 5.005, -14.228], [-5.862, 7.675, -14.131], [0.529, 6.037, -14.071], [-4.52, 3.867, -13.965], [-3.368, 8.823, -13.943], [-0.573, 0.834, -13.672], [-2.29, 2.687, -13.243], [-1.681, 7.136, -12.991], [-6.045, 5.503, -12.965], [2.157, 4.346, -12.787], [-0.108, 3.669, -12.686], [-3.831, 6.256, -12.326], [-3.884, 2.709, -11.259], [-4.156, 8.694, -11.069], [-1.623, 3.471, -10.922], [-1.44, 5.833, -10.775], [-5.846, 5.117, -10.621], [-0.152, 1.681, -10.582], [-3.541, 4.896, -10.069], [-2.166, 7.974, -9.976], [0.926, 4.444, -10.049], [-5.603, 7.392, -9.799], [1.339, 6.772, -9.738], [3.331, 5.036, -9.574], [-3.792, 4.166, -7.76], [0.049, 3.953, -7.844], [-2.003, 2.634, -7.755], [-5.716, 8.083, -7.545], [-1.939, 8.337, -7.663], [-3.912, 9.581, -7.478], [-1.886, 6.824, -5.821], [-5.743, 6.729, -5.688], [-1.978, 1.369, -5.772], [-3.792, 5.45, -5.788], [-0.036, 0.08, -5.659], [-0.012, 5.383, -5.873], [-3.846, 4.08, -3.846], [-3.846, 9.519, -3.846], [0.0, 4.08, -3.846], [-1.923, 8.159, -3.846], [1.923, 2.72, -3.846], [-1.923, 2.72, -3.846], [-1.923, 6.8, -1.923], [-5.77, 6.8, -1.923], [-1.923, 1.36, -1.923], [-3.846, 5.44, -1.923], [0.0, 0.0, -1.923], [0.0, 5.44, -1.923], [-3.846, 4.08, 0.0], [-3.846, 9.519, 0.0], [0.0, 4.08, 0.0], [-1.923, 8.159, 0.0], [1.923, 2.72, 0.0], [-1.923, 2.72, 0.0], [-1.923, 6.8, 1.923], [-5.77, 6.8, 1.923], [-1.923, 1.36, 1.923], [-3.846, 5.44, 1.923], [0.0, 0.0, 1.923], [0.0, 5.44, 1.923], [-3.846, 4.08, 3.846], [-3.846, 9.519, 3.846], [0.0, 4.08, 3.846], [-1.923, 8.159, 3.846], [1.923, 2.72, 3.846], [-1.923, 2.72, 3.846], [-1.882, 6.796, 5.758], [-5.812, 6.78, 5.767], [-1.927, 1.348, 5.776], [-3.849, 5.523, 5.694], [-0.014, -0.041, 5.825], [0.007, 5.428, 5.77], [-1.996, 2.796, 7.628], [-3.832, 9.349, 7.688], [-3.853, 4.217, 7.582], [-0.002, 4.055, 7.678], [-5.821, 8.096, 7.697], [-1.816, 8.131, 7.685], [1.328, 7.175, 9.646], [-3.777, 5.216, 9.733], [0.242, 5.093, 9.776], [-1.514, 7.287, 9.911], [-3.693, 9.677, 10.002], [-6.166, 7.566, 9.991], [-0.474, 1.035, 10.684], [-3.763, 7.433, 10.894], [-3.816, 3.237, 11.098], [-5.708, 5.366, 11.121], [-1.702, 5.194, 11.179], [1.824, 4.143, 11.307], [-1.431, 2.874, 11.706], [-2.156, 8.619, 12.382], [0.22, 5.246, 12.906], [2.868, 5.764, 12.943], [-5.319, 6.998, 12.963], [-2.799, 4.304, 13.294], [-2.979, 6.654, 13.644], [-0.336, 7.41, 13.731], [-5.124, 4.802, 14.033], [-3.886, 9.374, 14.077], [1.119, 3.236, 14.029], [-1.475, 2.376, 14.064], [-0.911, 4.787, 15.47], [0.487, 0.906, 15.496], [1.697, 5.538, 15.572], [-4.683, 7.261, 15.754], [-2.097, 8.165, 15.817], [-3.35, 3.701, 15.857], [1.058, 3.277, 16.913], [-2.746, 5.953, 17.151], [-1.416, 2.312, 16.966], [-4.067, 9.612, 17.008], [-5.335, 5.047, 17.089], [-0.153, 6.84, 17.098], [0.449, 1.002, 18.577], [-3.381, 3.669, 18.65], [1.745, 5.5, 18.587], [-4.694, 7.355, 18.597], [-2.114, 8.234, 18.629], [-0.816, 4.56, 18.606], [-4.031, 9.598, 20.015], [-0.19, 6.852, 20.05], [1.087, 3.237, 20.033], [-5.313, 5.065, 20.05], [-2.757, 5.959, 20.067], [-1.468, 2.32, 20.059], [0.456, 0.961, 21.47], [-3.394, 3.699, 21.5], [1.739, 5.489, 21.455], [-4.675, 7.325, 21.471], [-2.113, 8.235, 21.473], [-0.827, 4.6, 21.483], [-4.017, 9.582, 23.012], [-0.182, 6.895, 23.008], [1.084, 3.191, 23.028], [-5.316, 5.065, 23.071], [-2.772, 5.956, 23.043], [-1.465, 2.343, 23.033]]}, "structure_relaxed_in_r2scan": {"lattice_angstrom": [[3.846, 5.44, 0.0], [-7.693, 5.44, 0.0], [0.619, -2.541, 40.238]], "species": ["Nb", "Nb", "Nb", "Nb", "Nb", "Nb", "Pt", "Pt", "Pt", "Pt", "Pt", "Pt", "Si", "Si", "Si", "Si", "Pt", "Pt", "Pt", "Pt", "Si", "Pt", "Pt", "Pt", "Si", "Si", "Pt", "Si", "Si", "Si", "Si", "Si", "Si", "Si", "Si", "Si", "Si", "Si", "Si", "Si", "Si", "Si", "Si", "Si", "Si", "Si", "Si", "Si", "Si", "Si", "Si", "Si", "Si", "Si", "Si", "Si", "Si", "Si", "Si", "Si", "Si", "Si", "Si", "Si", "Si", "Si", "Si", "Si", "Si", "Si", "Si", "Si", "Si", "Si", "Si", "Si", "Si", "Si", "Si", "Si", "Si", "Si", "Si", "Si", "Si", "Si", "Si", "Si", "Si", "Si", "Pt", "Pt", "Pt", "Pt", "Pt", "Pt", "Si", "Si", "Si", "Si", "Si", "Si", "Pt", "Pt", "Pt", "Pt", "Pt", "Pt", "Nb", "Nb", "Nb", "Nb", "Nb", "Nb", "Pt", "Pt", "Pt", "Pt", "Pt", "Pt", "Pt", "Pt", "Pt", "Pt", "Pt", "Pt", "Nb", "Nb", "Nb", "Nb", "Nb", "Nb", "Pt", "Pt", "Pt", "Pt", "Pt", "Pt", "Pt", "Pt", "Pt", "Pt", "Pt", "Pt"], "cartesian_positions_angstrom": [[-2.658, 2.672, -15.92], [-1.43, 7.244, -15.848], [-6.481, 5.368, -15.871], [2.41, 4.528, -15.8], [-3.95, 6.285, -15.561], [-0.125, 3.523, -15.606], [-1.993, 4.99, -14.279], [-5.865, 7.657, -14.256], [0.534, 6.1, -14.066], [-4.452, 3.666, -13.852], [-3.362, 8.832, -13.908], [-0.583, 0.874, -13.752], [-2.212, 2.702, -13.242], [-1.684, 7.075, -13.015], [-6.037, 5.455, -13.122], [2.225, 4.306, -12.911], [-0.039, 3.661, -12.66], [-3.896, 6.285, -12.477], [-3.786, 2.673, -11.189], [-4.243, 8.626, -11.082], [-1.528, 3.505, -10.876], [-1.561, 5.89, -10.859], [-5.808, 5.046, -10.738], [-0.173, 1.563, -10.736], [-3.566, 4.85, -10.037], [-2.16, 8.033, -9.996], [0.824, 4.562, -10.037], [-5.709, 7.311, -9.831], [1.406, 6.808, -9.658], [3.337, 4.974, -9.618], [-3.79, 4.148, -7.72], [0.052, 3.987, -7.826], [-1.972, 2.659, -7.697], [-5.747, 8.064, -7.578], [-1.942, 8.322, -7.664], [-3.922, 9.551, -7.503], [-1.894, 6.826, -5.813], [-5.761, 6.73, -5.695], [-1.966, 1.358, -5.741], [-3.804, 5.457, -5.771], [-0.042, 0.054, -5.675], [-0.013, 5.391, -5.861], [-3.846, 4.08, -3.846], [-3.846, 9.519, -3.846], [0.0, 4.08, -3.846], [-1.923, 8.159, -3.846], [1.923, 2.72, -3.846], [-1.923, 2.72, -3.846], [-1.923, 6.8, -1.923], [-5.77, 6.8, -1.923], [-1.923, 1.36, -1.923], [-3.846, 5.44, -1.923], [0.0, 0.0, -1.923], [0.0, 5.44, -1.923], [-3.846, 4.08, 0.0], [-3.846, 9.519, 0.0], [0.0, 4.08, 0.0], [-1.923, 8.159, 0.0], [1.923, 2.72, 0.0], [-1.923, 2.72, 0.0], [-1.923, 6.8, 1.923], [-5.77, 6.8, 1.923], [-1.923, 1.36, 1.923], [-3.846, 5.44, 1.923], [0.0, 0.0, 1.923], [0.0, 5.44, 1.923], [-3.846, 4.08, 3.846], [-3.846, 9.519, 3.846], [0.0, 4.08, 3.846], [-1.923, 8.159, 3.846], [1.923, 2.72, 3.846], [-1.923, 2.72, 3.846], [-1.899, 6.801, 5.751], [-5.817, 6.78, 5.766], [-1.925, 1.344, 5.769], [-3.858, 5.516, 5.69], [-0.014, -0.049, 5.826], [-0.004, 5.439, 5.753], [-1.974, 2.78, 7.621], [-3.848, 9.374, 7.721], [-3.841, 4.194, 7.572], [-0.0, 4.062, 7.646], [-5.82, 8.093, 7.698], [-1.827, 8.138, 7.676], [1.326, 7.185, 9.654], [-3.787, 5.193, 9.718], [0.194, 5.125, 9.73], [-1.565, 7.272, 9.906], [-3.757, 9.637, 10.07], [-6.16, 7.57, 9.997], [-0.476, 1.073, 10.76], [-3.759, 7.376, 10.933], [-3.874, 3.246, 11.06], [-5.739, 5.359, 11.061], [-1.718, 5.171, 11.183], [1.765, 4.184, 11.252], [-1.572, 2.844, 11.705], [-2.211, 8.697, 12.387], [0.106, 5.312, 13.041], [2.704, 5.661, 13.016], [-5.26, 7.046, 12.988], [-2.69, 4.345, 13.392], [-2.9, 6.7, 13.679], [-0.268, 7.555, 13.721], [-5.064, 4.875, 13.981], [-3.796, 9.437, 14.169], [1.206, 3.323, 14.029], [-1.38, 2.385, 14.026], [-0.865, 4.817, 15.577], [0.567, 0.985, 15.528], [1.766, 5.597, 15.66], [-4.605, 7.318, 15.812], [-1.991, 8.244, 15.868], [-3.32, 3.808, 15.904], [1.13, 3.321, 16.968], [-2.7, 6.02, 17.224], [-1.373, 2.383, 16.978], [-4.0, 9.674, 17.062], [-5.286, 5.124, 17.187], [-0.094, 6.908, 17.149], [0.486, 1.08, 18.632], [-3.331, 3.728, 18.69], [1.798, 5.561, 18.618], [-4.65, 7.434, 18.653], [-2.068, 8.294, 18.682], [-0.759, 4.618, 18.656], [-3.976, 9.675, 20.067], [-0.133, 6.909, 20.095], [1.134, 3.305, 20.088], [-5.259, 5.134, 20.107], [-2.717, 6.024, 20.112], [-1.421, 2.383, 20.114], [0.509, 1.028, 21.539], [-3.353, 3.765, 21.546], [1.793, 5.553, 21.517], [-4.63, 7.397, 21.54], [-2.065, 8.297, 21.527], [-0.787, 4.668, 21.535], [-3.968, 9.646, 23.075], [-0.135, 6.943, 23.051], [1.129, 3.283, 23.086], [-5.257, 5.131, 23.125], [-2.723, 6.028, 23.102], [-1.424, 2.41, 23.087]]}}], "notes_on_the_results": {"notes": ["in all of its cells the two crystals have mixed, so the interface isn't abrupt: the barrier there is that of the mixed layer found, and not of the contact's own crystal and face, and the interface energy includes the heat of that reaction, as far as this thin cell and short search let it go", "the search could add or remove atoms at the chemical potentials given, as if from a reservoir, and the interface energy includes what that gained; had the two crystals been their only source, with pure elements left over, the same cells would give 0.70 J/m², or less if those elements reacted in turn"]}, "run_times": ["structure search with the learned potential PET-MAD, 2 runs (100 to 144 atoms): 312 to 827 s each on 16 vCPUs (AMD EPYC, Intel Xeon).", "r²SCAN relaxation in our DFT code, 2 runs (100 to 144 atoms): 100 to 242 s each on 16 vCPUs (AMD EPYC, Intel Xeon).", "r²SCAN single point in our DFT code (100 atoms): 170 s on 16 vCPUs (AMD EPYC).", "r²SCAN single point in our DFT code (144 atoms): 199 s on 16 vCPUs (AMD EPYC)."]}